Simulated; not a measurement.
{"formula": "In3AlSb4", "space_group": "I-42m", "property": "band gap's change with temperature", "method": {"name": "the non-adiabatic theory of Allen, Heine and Cardona, with r²SCAN's electrons and harmonic phonons from displaced atoms in a supercell", "program": "VASP 6.6.1, with our DFT code for the Born charges, the electronic permittivity and the expansion's effect on the gap; UPET 0.3.1 for the learned potentials; phonopy 4.13.0 to test the phonons; and our own scripts for the force constants, the longest polar waves, Fröhlich's estimate and the expansion", "known_error": "In our tests on tetrahedral group IV, III–V and II–VI semiconductors, 12 slopes near 300 K were typically 12% off measurement, mostly too gentle, and 15 zero-point shifts 40% off (most against the values in Miglio et al., arXiv:2011.12765), mostly too large in size, but other crystals may err far more: in LiH the method missed nearly all of the gap's measured fall from 0 to 300 K."}, "notes": ["Each shift, and each change of the cell, is from the static crystal, whose atoms are at rest. A band edge's shift is positive upward in energy. The edges' wave vectors are the ground state's, and a real or warm crystal may order its valleys otherwise. Excitons, spin–orbit coupling and the phonons' anharmonicity are left out.", "The thermal expansion is by the quasi-harmonic approximation to first order, in the learned potential PET-OMAD, on a structure that the potential relaxed and DFT didn't. Its strains are put on the cell that is given, and DFT gives their effect on the gap.", "The phonons were calculated in one supercell, of 64 atoms and with one wave vector for its electrons, and interpolated to a mesh of 16×16×16, with a correction for longer polar waves.", "With Sb, spin–orbit coupling can change an edge and its shift.", "The vibrations are calculated without rVV10, in the cell that was relaxed with it.", "Fröhlich's binding, αħω, is what the field of the polar phonons alone would give a carrier at its band edge, and is only for comparison. Its mass is the square of the mean of √m over directions and over the edge's bands, a polar phonon's energy from the edge.", "The remaining notes are on the crystal's structure and ground state.", "Without spin–orbit coupling, a narrow gap in r²SCAN+rVV10 of a compound of Sb, Te, Hg or Tl can be too wide as well as too narrow.", "With spin–orbit coupling a gap in r²SCAN+rVV10 is usually too narrow, so it needn't be nearer the real one than the gap without."], "caution": "Some of these results are doubtful; see the notes after them.", "structure": {"cell": {"a": 6.425, "c": 12.845}, "sites": [["In", "2a", 0, 0, 0], ["In", "4d", 0, 0.5, 0.25], ["Al", "2b", 0, 0, 0.5], ["Sb", "8i", 0.2395, 0.2395, 0.3792]], "relaxed_in": "r²SCAN+rVV10", "starting_structure": "a guess, made by putting other elements into another crystal's structure, and relaxing or resizing it with learned potentials"}, "values": {"slope_at_300_K_meV_per_K": null, "zero_point_shift_meV": null, "shift_at_300_K_meV": null, "change_from_0_to_300_K_meV": null, "band_gap_at_300_K_in_r²SCAN+rVV10_eV": null, "by_vibrations_at_a_fixed_lattice": {"slope_at_300_K_meV_per_K": -0.22, "zero_point_shift_meV": -20, "shift_at_300_K_meV": -73}, "valence_edge_at_a_fixed_lattice": {"at": "Γ", "slope_at_300_K_meV_per_K": 0.14, "zero_point_shift_meV": 14, "shift_at_300_K_meV": 47}, "conduction_edge_at_a_fixed_lattice": {"at": "Γ", "slope_at_300_K_meV_per_K": -0.08, "zero_point_shift_meV": -7, "shift_at_300_K_meV": -26}, "frohlich_coupling": {"hole": 0.12, "electron": 0.045}, "frohlich_binding_meV": {"hole": 3, "electron": 1}, "frohlich_mass_m_e": {"hole": 0.27, "electron": 0.039}, "mean_electronic_permittivity": 13.3, "mean_static_permittivity": 15.2, "mean_polar_phonon_meV": 23, "mean_phonon_meV": 17, "rms_displacement_along_one_axis_pm": {"Al": {"0 K": 5.5, "300 K": 11.3}, "In": {"0 K": 4.3, "300 K": 12.2}, "Sb": {"0 K": 4.0, "300 K": 11.0}}}, "ground_state": {"method": "r²SCAN+rVV10", "program": "our DFT code", "energy_above_hull_meV_per_atom": 1, "band_gap_eV": 0.59, "band_gap_with_spin_orbit_eV": 0.37, "magnetic_order": "none"}, "notes_on_the_results": {"notes": ["The expansion changes the volume by +0.40% at 0 K and +1.07% at 300 K, by which temperature it has changed a by +0.29% and c by +0.48%.", "That would move the gap by −27 meV at 0 K and −73 meV at 300 K, with a slope of −0.216 meV/K.", "A second learned potential, PET-MAD, gives its own expansion, likewise of a structure that it relaxed, which moves the gap by −18 meV at 0 K and −27 meV at 300 K, with a slope of −0.069 meV/K.", "The two potentials differ too much for either to be trusted.", "With that expansion the gap's shifts at 0 and 300 K would be −47 and −146 meV, with a slope of −0.435 meV/K. Those totals are too unsure to be among the values, and the shifts at a fixed lattice aren't those of a real crystal.", "Halving that mesh moves the shifts at 0 and 300 K by 3 and 1 meV, and the slope by 0.01 meV/K.", "In VASP's runs for the vibrations, the gap between the wave vectors of the ground state's edges is 0.60 eV before any shift."]}, "run_times": {"this_property": ["Our DFT code, r²SCAN single point (8 atoms, 147 k-points): 10 s on 4 vCPUs (AMD EPYC).", "Our DFT code, r²SCAN DFPT permittivity and Born charges with their ground state (8 atoms, 147 k-points, further k-points of its own for the field's response): 44 s on 16 vCPUs (AMD EPYC).", "The learned potential PET-OMAD, relaxation, and quasi-harmonic phonons in supercells (8-atom unit cell): 1.9 min on 4 vCPUs (AMD EPYC).", "Our DFT code, r²SCAN+rVV10 single point, 7 runs (8 atoms, 147 k-points): 9 to 18 s each on 4 vCPUs (AMD EPYC), summing to 97 s.", "Our DFT code, r²SCAN+rVV10 single point with band energies, 7 runs (8 atoms, 5×5×5 k-mesh, bands at 31 k-points): 12 to 20 s each on 4 vCPUs (AMD EPYC), summing to 1.9 min.", "The learned potential PET-MAD, relaxation, and quasi-harmonic phonons in supercells (8-atom unit cell): 3.2 min on 4 vCPUs (AMD EPYC)."]}}